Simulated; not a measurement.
{"formula": "CaLa2Au", "space_group": "P4mm", "property": "Bader charges", "method": {"name": "r²SCAN, with Bader's analysis of the density", "program": "our DFT code", "known_error": "In our tests on over 100 crystals, our DFT code's and VASP's mean charges of an element differed by 0.01 e in the median, and by about 0.3 e at most, in perchlorates, where our DFT code's match a calculation with all the electrons."}, "notes": ["Sites are numbered by element in the order of the structure's list, and are given only where an element's atoms differ by 0.05 e or more.", "A Bader charge is not an oxidation state: in a salt it's usually smaller, and in an alloy it also counts how the atoms share the space.", "Our own script averages the atoms' charges, and gives any maximum of the density on a bond between two like atoms of a non-metal or metalloid to those atoms.", "Electrons between the atoms, as in an electride, count as an atom's unless the density has a maximum there.", "The values leave out spin–orbit coupling.", "The remaining notes are on the crystal's structure and ground state.", "r²SCAN can give a metal moments that are too large, or that the real one lacks, and can choose the wrong order."], "caution": "The crystal's structure or ground state is in some doubt; see the notes after the results.", "structure": {"cell": {"a": 3.738, "c": 9.264}, "sites": [["Ca", "1a", 0, 0, 0], ["La", "1a", 0, 0, 0.3859], ["La", "1b", 0.5, 0.5, 0.6727], ["Au", "1b", 0.5, 0.5, 0.1892]], "relaxed_in": "r²SCAN", "starting_structure": "a calculated one from the Alexandria database"}, "values": {"mean_charges_e": {"Ca": 1.25, "La": 0.25, "Au": -1.74}, "charges_of_unlike_sites_e": {"La1": 0.82, "La2": -0.33}, "mean_basin_volumes_Å3": {"Ca": 17.6, "La": 37.5, "Au": 36.8}}, "ground_state": {"method": "r²SCAN", "program": "our DFT code", "energy_above_hull_meV_per_atom": 77, "magnetic_order": "antiferromagnetic"}, "notes_on_the_results": {"notes": ["The remaining notes are on the crystal's structure and ground state.", "In its magnetic order, a distortion strains the crystal by up to 0.3% and shifts atoms by up to 0.02 Å, which is averaged out in the structure that is given."]}, "run_times": {"this_property": ["Our DFT code, r²SCAN single point with Bader charges (8 atoms, 980 k-points, spin-polarised): 6.8 min on 16 vCPUs (Intel Xeon)."]}}